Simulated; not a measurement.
{"formula": "CuIn2S4", "space_group": "Imma", "property": "relaxed structure and formation energy", "method": {"name": "r²SCAN", "program": "dft", "known_error": "On compounds other than oxides and halides in our tests, it missed measured formation enthalpies by 0.06 eV per atom and volumes by 1.6% on average. Its competing phases and elements may have used any of our builds. Put on one zero, their energies agreed within 0.13 meV per atom in nine of ten, but about one magnetic run in fifty ended in another state."}, "notes": ["A learned potential took the relaxation's first steps, and DFT finished it. No distortion of lower symmetry was looked for, except any that an order of spins or orbitals brings, so the crystal may be unstable against one.", "The hull is built from a list of measured and predicted phases of these elements, in the same method. Most of those were relaxed by a learned potential and then loosely by DFT, which in a few left the potential's cell as it was.", "In our tests the cohesive energies of 22 transition metals missed by 0.4 eV per atom on average, and a compound carries its elements' errors in proportion.", "A label such as In1 counts that element's sites, in the structure's order.", "The formation energy is relative to fcc Cu, tetragonal In and orthorhombic S₈.", "Its gap is called direct or indirect in the zone of the magnetic cell, which is twice as large as the crystal's primitive cell and folds its bands.", "r²SCAN can choose the wrong magnetic order, or give one to a crystal that really has none."], "caution": "Some of these results are doubtful; see the notes after them.", "values": {"formation_energy_eV_per_atom": -0.564, "energy_above_hull_meV_per_atom": 80, "cohesive_energy_eV_per_atom": 3.49, "band_gap_eV": 0.33, "gap_is_direct": false, "least_direct_gap_eV": 0.44, "density_g_per_cm3": 4.67, "volume_Å3_per_atom": 21.4, "magnetic_order": "antiferromagnetic", "kind_of_order_is_decided_in_this_method": true, "net_moment_μB_per_formula_unit": 0.0, "dimensions_of_bonding": 3, "is_polar": false, "nearest_neighbours_Å": {"Cu–S": 2.37, "In–S": 2.48}, "neighbours": {"Cu": "6 S (4 at 2.37 and 2 at 2.81 Å) [CuS₆ octahedron, uneven bonds, angles 82 to 98°]", "In1": "6 S (4 at 2.56 and 2 at 2.70 Å) [InS₆ octahedron, angles 85 to 95°]", "In2": "4 S (2 at 2.48 and 2 at 2.52 Å) [InS₄ tetrahedron, angles 92 to 116°]", "S1": "2 Cu at 2.37 Å and 2 In at 2.52 and 2.70 Å", "S2": "3 In (1 at 2.48 and 2 at 2.56 Å) and 1 Cu at 2.81 Å"}, "shortest_distances_of_other_pairs_Å": {"Cu–Cu": 3.57, "In–In": 3.68, "Cu–In": 3.83}, "lowest_mixture_of_other_formulas": [{"formula": "CuIn5S8", "space_group": "F-43m", "share_of_atoms": 0.667, "formation_energy_eV_per_atom": -0.738, "structure_is_from": "the Materials Project"}, {"formula": "Cu2InS3", "space_group": "Fdd2", "share_of_atoms": 0.286, "formation_energy_eV_per_atom": -0.535, "structure_is_from": "Alexandria"}, {"formula": "S", "share_of_atoms": 0.048}], "energy_above_that_mixture_meV_per_atom": 80}, "structure": {"cell": {"a": 7.135, "b": 7.363, "c": 11.407}, "sites": [["Cu", "4c", 0.25, 0.25, 0.25], ["In", "4a", 0, 0, 0], ["In", "4e", 0, 0.25, 0.6467], ["S", "8h", 0, 0.0397, 0.2356], ["S", "8i", 0.2498, 0.25, 0.0036]], "relaxed_in": "r²SCAN", "before_relaxation": {"source": "a calculated one from the Alexandria database", "space_group": "Imma", "cell": {"a": 7.173, "b": 7.431, "c": 11.542}, "sites": [["Cu", "4c", 0.25, 0.25, 0.25], ["In", "4a", 0, 0, 0], ["In", "4e", 0, 0.25, 0.6484], ["S", "8h", 0, 0.044, 0.2363], ["S", "8i", 0.25, 0.25, 0.0032]]}}, "notes_on_the_results": {"notes": ["Through its 6 S, Cu shares edges with 2 Cu and 4 In, and corners with 6 In. Through its 6 S, In1 shares edges with 4 Cu and 2 In, and corners with 6 In (In–S–In 116 to 119°). Through its 4 S, In2 shares corners with 6 Cu and 6 In (In–S–In 116 to 119°).", "Another structure of this formula, one from the Materials Project in space group Fd-3m, lies 14 meV per atom below the crystal. That structure has a formation energy of −0.579 eV per atom and 20.8 Å³ per atom, and is listed with 14 atoms in its primitive cell. On its own mesh of k-points, that structure's gap is zero in r²SCAN.", "In its magnetic order, a distortion shifts atoms by up to 0.06 Å, which is averaged out in the structure that is given. Before that averaging, Cu has 6 S (4 at 2.35 to 2.39 and 2 at 2.76 to 2.86 Å).", "Without a U, the gap in r²SCAN of a compound with moments on an open d shell can be several times too narrow."]}, "run_times": {"relaxation_and_ground_state": ["The learned potential PET-MAD, first guess at the structure, which DFT may not use (14 atoms): 16 s on 4 vCPUs (AMD EPYC).", "r²SCAN single point, 3 runs (14 atoms): from 18 s (5×5×5 k-mesh, light settings) to 28 s (32 k-points, spin-polarised) on 4 vCPUs (Intel Xeon), summing to 67 s.", "r²SCAN single point, 17 runs (spin-polarised): from 9 s (28 atoms, 64 k-points, light settings) to 2.1 min (28 atoms, 192 k-points) on 16 vCPUs, summing to 10 min.", "r²SCAN relaxation, 4 runs (spin-polarised): from 12 s (14 atoms, 128 k-points, 7 steps) to 35 s (14 atoms, 128 k-points, 4 steps) on 16 vCPUs, summing to 91 s.", "r²SCAN single point with band energies, 3 runs (28 atoms, 192 k-points, spin-polarised): from 53 s (bands at 17 k-points) to 3.6 min (bands at 88 k-points) on 16 vCPUs, summing to 7.3 min.", "Together these used 5.1 vCPU-hours."]}}